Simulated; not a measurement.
{"formula": "MgFeRh2", "space_group": "P4/mmm", "property": "orbital make-up of the electronic states", "method": {"name": "r²SCAN, with Löwdin's projections of the states", "program": "our DFT code", "known_error": "In our tests on 61 crystals, our DFT code and VASP agreed within 0.05 eV on a centre and 1 point on a share nine times in ten, but another choice of orbitals often changes a share by 10 to 60% of itself, and typically moves a centre by 0.1 eV, or by 0.3 for an early metal's d and 0.7 for a metal's p."}, "notes": ["Our DFT code projects the states on free atoms' orbitals, made orthogonal by Löwdin's method, and our own script averages over energy, so counts and shares are approximate.", "A shell's centre is the mean energy of the middle 80% of its filled states, over all its element's atoms, and its marks are the means around their 10% and 90% points. Its count includes its share of the bonds, so a formally empty shell has one too.", "Energies are from the Fermi level, and states are counted down to −12 eV. A shell may have gaps between its marks, so its centre is a mean and needn't be a level. Weight in a distant band can pull a mark far out, and the centre too.", "Densities of states are of both spins, and are converged to about 5%, except beside narrow peaks and in dips. Those at the Fermi level are averaged over about 0.1 eV, so beside a steep edge they take in its tail.", "The rest of the states lies in shells that aren't named, such as most elements' outer s, or in no orbital, as between the atoms. Most metals' empty p shells aren't projected on, so their neighbours' counts and shares take in part of that weight.", "The remaining notes are on the crystal's structure and ground state.", "r²SCAN puts the magnetic metals Cr, Fe and Co too low in energy beside many of their compounds, so one that has been made can seem unstable, most of all where that element is among its competing phases.", "r²SCAN can give a metal moments that are too large, or that the real one lacks, and can choose the wrong order."], "structure": {"cell": {"a": 4.288, "c": 3.02}, "sites": [["Mg", "1a", 0, 0, 0], ["Fe", "1c", 0.5, 0.5, 0], ["Rh", "2e", 0, 0.5, 0.5]], "relaxed_in": "r²SCAN", "starting_structure": "a calculated one from the Open Quantum Materials Database"}, "values": {"filled_shells": {"Fe 3d": {"electrons_per_atom": 6.4, "centre_eV": -3.56, "lower_mark_eV": -5.0, "upper_mark_eV": -1.1}, "Rh 4d": {"electrons_per_atom": 8.6, "centre_eV": -2.22, "lower_mark_eV": -4.3, "upper_mark_eV": -0.7}}, "states_at_the_fermi_level_per_eV_per_atom": 0.33, "mean_states_per_eV_per_atom_in_ranges_from_the_fermi_level": {"−1.5 to 0 eV": 1.19, "−0.3 to 0 eV": 0.56, "0 to 0.3 eV": 0.22, "0 to 1.5 eV": 0.53}, "shares_at_the_fermi_level_percent": {"Rh 4d": 54, "Fe 3d": 14, "the rest": 32}, "states_at_the_fermi_level_per_eV_per_atom_of_its_element": {"Fe 3d": 0.19, "Rh 4d": 0.36}}, "ground_state": {"method": "r²SCAN", "program": "our DFT code", "energy_above_hull_meV_per_atom": 33, "magnetic_order": "ferromagnetic"}, "notes_on_the_results": {"notes": ["Within 1.5 eV of the Fermi level the density of states, per eV and atom and averaged over about 0.1 eV, is highest (1.66) at −1.20 eV. Within 1.5 eV of the Fermi level it is lowest (0.19) at +0.30 eV.", "The remaining notes are on the crystal's structure and ground state.", "The crystal lies 33 meV per atom above another structure of this formula, one from OQMD in space group P4/mmm too but with its atoms arranged differently."]}, "run_times": {"this_property": ["Our DFT code, r²SCAN single point with density of states (4 atoms, 768 k-points, 4,950-point k-mesh for the density of states, spin-polarised): 50 s on 4 vCPUs (AMD EPYC)."]}}